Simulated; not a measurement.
{"series": "The ions of TiF(NMe2)ₙ, in the gas", "what_changes": "the number of NMe2 ligands, n", "about": "These values are gathered from the members' own records, and the series may have further members that aren't given here. A pair of members is compared in the methods that have both. The methods disagree on it if two put it in opposite orders, each by more than any stated margin, and it's otherwise too close to tell if one is within that margin. Signs are counted likewise. A percentage is null where the mean size is within the margin. Agreement between methods doesn't show that they're right.", "quantities": [{"quantity": "the vertical ionisation energy, in eV", "methods_and_checks": ["Single points in PySCF, in a triple-zeta basis with diffuse functions (quadruple zeta for CCSD(T)), on ωB97X-D3(BJ) structures, with a shared spin–orbit shift and, unless the value is vertical, zero-point energy. A member may never have been made. The check that follows covers only the members that are marked as within it. On 24 measured vertical ionisation energies of transition metals' compounds (d⁰ and d¹⁰ halides and oxides, metallocenes and two carbonyls), ωB97M-V is off by a mean of 0.22 eV (2.3%), which passes the limit of 5% that was set beforehand, as do its trends."], "members": [{"member": "TiF", "note": "It's within the check.", "ωB97M-V": 6.87, "PBE0-D3(BJ)": 7.07, "r²SCAN-D4": 7.19, "B2GP-PLYP-D3(BJ)": 6.93, "CCSD(T)": 6.96}, {"member": "TiF(NMe2)", "ωB97M-V": 6.64, "PBE0-D3(BJ)": 6.67, "r²SCAN-D4": 6.67, "B2GP-PLYP-D3(BJ)": 6.67, "CCSD(T)": 6.67}], "agreement": {"margin": 0.05, "all methods": {"on_each_member's_sign": {"agree": 2, "disagree": 0}, "on_each_pair's_order": {"agree": 1, "disagree": 0}}, "PBE0-D3(BJ) against ωB97M-V": {"on_each_member's_sign": {"agree": 2, "disagree": 0}, "on_each_pair's_order": {"agree": 1, "disagree": 0}, "mean_difference": 0.115, "mean_absolute_difference_as_percent_of_the_mean_size": 1.7, "mean_absolute_difference_in_changes_between_members_as_percent_of_their_mean_size": 73.9}, "r²SCAN-D4 against ωB97M-V": {"on_each_member's_sign": {"agree": 2, "disagree": 0}, "on_each_pair's_order": {"agree": 1, "disagree": 0}, "mean_difference": 0.175, "mean_absolute_difference_as_percent_of_the_mean_size": 2.6, "mean_absolute_difference_in_changes_between_members_as_percent_of_their_mean_size": 126.1}, "B2GP-PLYP-D3(BJ) against ωB97M-V": {"on_each_member's_sign": {"agree": 2, "disagree": 0}, "on_each_pair's_order": {"agree": 1, "disagree": 0}, "mean_difference": 0.045, "mean_absolute_difference_as_percent_of_the_mean_size": 0.7, "mean_absolute_difference_in_changes_between_members_as_percent_of_their_mean_size": 13.0}, "CCSD(T) against ωB97M-V": {"on_each_member's_sign": {"agree": 2, "disagree": 0}, "on_each_pair's_order": {"agree": 1, "disagree": 0}, "mean_difference": 0.06, "mean_absolute_difference_as_percent_of_the_mean_size": 0.9, "mean_absolute_difference_in_changes_between_members_as_percent_of_their_mean_size": 26.1}}}, {"quantity": "the adiabatic ionisation energy, in eV", "methods_and_checks": ["Single points in PySCF, in a triple-zeta basis with diffuse functions (quadruple zeta for CCSD(T)), on ωB97X-D3(BJ) structures, with a shared spin–orbit shift and, unless the value is vertical, zero-point energy. A member may never have been made. Each ion has the lowest form that any start reached. Other isomers weren't searched for, and may lie lower. The check that follows covers only the members that are marked as within it. On 23 measured adiabatic ionisation energies of transition metals' compounds (small oxides, carbonyls, Cp compounds and three monofluorides), ωB97M-V is off by a mean of 0.22 eV (2.9%), which passes the limit of 5% that was set beforehand, as do its trends."], "members": [{"member": "TiF", "ωB97M-V": 6.82, "PBE0-D3(BJ)": 7.0, "r²SCAN-D4": 7.13, "B2GP-PLYP-D3(BJ)": 6.89, "CCSD(T)": 6.93}, {"member": "TiF(NMe2)", "ωB97M-V": 6.5, "PBE0-D3(BJ)": 6.52, "r²SCAN-D4": 6.55, "B2GP-PLYP-D3(BJ)": 6.48, "CCSD(T)": 6.53}], "agreement": {"margin": 0.05, "all methods": {"on_each_member's_sign": {"agree": 2, "disagree": 0}, "on_each_pair's_order": {"agree": 1, "disagree": 0}}, "PBE0-D3(BJ) against ωB97M-V": {"on_each_member's_sign": {"agree": 2, "disagree": 0}, "on_each_pair's_order": {"agree": 1, "disagree": 0}, "mean_difference": 0.1, "mean_absolute_difference_as_percent_of_the_mean_size": 1.5, "mean_absolute_difference_in_changes_between_members_as_percent_of_their_mean_size": 50.0}, "r²SCAN-D4 against ωB97M-V": {"on_each_member's_sign": {"agree": 2, "disagree": 0}, "on_each_pair's_order": {"agree": 1, "disagree": 0}, "mean_difference": 0.18, "mean_absolute_difference_as_percent_of_the_mean_size": 2.7, "mean_absolute_difference_in_changes_between_members_as_percent_of_their_mean_size": 81.2}, "B2GP-PLYP-D3(BJ) against ωB97M-V": {"on_each_member's_sign": {"agree": 2, "disagree": 0}, "on_each_pair's_order": {"agree": 1, "disagree": 0}, "mean_difference": 0.025, "mean_absolute_difference_as_percent_of_the_mean_size": 0.7, "mean_absolute_difference_in_changes_between_members_as_percent_of_their_mean_size": 28.1}, "CCSD(T) against ωB97M-V": {"on_each_member's_sign": {"agree": 2, "disagree": 0}, "on_each_pair's_order": {"agree": 1, "disagree": 0}, "mean_difference": 0.07, "mean_absolute_difference_as_percent_of_the_mean_size": 1.1, "mean_absolute_difference_in_changes_between_members_as_percent_of_their_mean_size": 25.0}}}, {"quantity": "the adiabatic electron affinity, in eV", "methods_and_checks": ["Single points in PySCF, in a triple-zeta basis with diffuse functions (quadruple zeta for CCSD(T)), on ωB97X-D3(BJ) structures, with a shared spin–orbit shift and, unless the value is vertical, zero-point energy. A member may never have been made. Each ion has the lowest form that any start reached. Other isomers weren't searched for, and may lie lower. The check that follows covers only the members that are marked as within it. On 36 measured adiabatic electron affinities of transition metals' compounds (mostly oxides and carbonyls, with only two halides), ωB97M-V is off by a mean of 0.20 eV (9.8%), which passes the limit of 12% that was set beforehand, as do its trends."], "members": [{"member": "TiF", "ωB97M-V": 0.97, "PBE0-D3(BJ)": 0.8, "r²SCAN-D4": 0.72, "B2GP-PLYP-D3(BJ)": 0.91, "CCSD(T)": 1.08}, {"member": "TiF(NMe2)", "note": "In the reference determinant of CCSD(T), TiF(NMe2)⁻ is a mixture of spins (⟨S²⟩ is 0.99, against 0.75 for a pure doublet), which makes CCSD(T) and B2GP-PLYP-D3(BJ) less sure.", "ωB97M-V": 0.65, "PBE0-D3(BJ)": 0.47, "r²SCAN-D4": 0.42, "B2GP-PLYP-D3(BJ)": 0.45, "CCSD(T)": 0.71}], "agreement": {"margin": 0.05, "all methods": {"on_each_member's_sign": {"agree": 2, "disagree": 0}, "on_each_pair's_order": {"agree": 1, "disagree": 0}}, "PBE0-D3(BJ) against ωB97M-V": {"on_each_member's_sign": {"agree": 2, "disagree": 0}, "on_each_pair's_order": {"agree": 1, "disagree": 0}, "mean_difference": -0.175, "mean_absolute_difference_as_percent_of_the_mean_size": 21.6, "mean_absolute_difference_in_changes_between_members_as_percent_of_their_mean_size": 3.1}, "r²SCAN-D4 against ωB97M-V": {"on_each_member's_sign": {"agree": 2, "disagree": 0}, "on_each_pair's_order": {"agree": 1, "disagree": 0}, "mean_difference": -0.24, "mean_absolute_difference_as_percent_of_the_mean_size": 29.6, "mean_absolute_difference_in_changes_between_members_as_percent_of_their_mean_size": 6.2}, "B2GP-PLYP-D3(BJ) against ωB97M-V": {"on_each_member's_sign": {"agree": 2, "disagree": 0}, "on_each_pair's_order": {"agree": 1, "disagree": 0}, "mean_difference": -0.13, "mean_absolute_difference_as_percent_of_the_mean_size": 16.0, "mean_absolute_difference_in_changes_between_members_as_percent_of_their_mean_size": 43.8}, "CCSD(T) against ωB97M-V": {"on_each_member's_sign": {"agree": 2, "disagree": 0}, "on_each_pair's_order": {"agree": 1, "disagree": 0}, "mean_difference": 0.085, "mean_absolute_difference_as_percent_of_the_mean_size": 10.5, "mean_absolute_difference_in_changes_between_members_as_percent_of_their_mean_size": 15.6}}}, {"quantity": "the peak of the total cross section for ionisation by electrons, in Å²", "methods_and_checks": ["The binary-encounter-Bethe (BEB) model, on PySCF's Hartree–Fock orbitals with its threshold moved to DFT's ionisation energy, or on G₀W₀'s levels from ωB97X-D3(BJ). Both have core potentials beyond Ne. On 1 measured peak cross section of a transition metal's compound, BEB on Hartree–Fock's levels is off by 0.30 Å² (2.0%), but that is too few to judge."], "members": [{"member": "TiF", "BEB on Hartree–Fock's levels": 5.04, "BEB on G₀W₀'s levels": 6.03}, {"member": "TiF(NMe2)", "BEB on Hartree–Fock's levels": 12.1, "BEB on G₀W₀'s levels": 14.0}], "agreement": {"BEB on G₀W₀'s levels against BEB on Hartree–Fock's levels": {"on_each_member's_sign": {"agree": 2, "disagree": 0}, "on_each_pair's_order": {"agree": 1, "disagree": 0}, "mean_difference": 1.45, "mean_absolute_difference_as_percent_of_the_mean_size": 16.9, "mean_absolute_difference_in_changes_between_members_as_percent_of_their_mean_size": 12.9}}}, {"quantity": "the mean static electronic polarisability, in Å³", "methods_and_checks": ["ωB97M-V without its VV10 term, in PySCF, with all electrons in x2c-TZVPPall and diffuse functions. The polarisability is the electronic part alone, from the dipole in small static fields. The check that follows covers only the members that are marked as within it. On 16 measured polarisabilities (of hydrides, halides, three metallocenes and OsO4), ωB97M-V is off by a mean of 0.31 Å³ (3.6%), which passes the limit of 6% that was set beforehand, as do its trends."], "members": [{"member": "TiF", "ωB97M-V": 13.3}, {"member": "TiF(NMe2)", "ωB97M-V": 13.4}]}]}